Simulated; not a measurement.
{"formula": "Mg14NiMnO16", "space_group": "Pmmm", "property": "altermagnetism and spin splitting", "method": {"name": "r²SCAN+U (U = 2.4 eV on Ni and 1.7 eV on Mn)", "program": "dft", "known_error": "Its classing of a given order agreed with a second analysis for all 137 antiferromagnets in our tests, so it is as sure as the calculated order and structure."}, "notes": ["In the calculated order, spins are opposed in all of the Mn–Mn pairs at 4.22 Å and in all of the Ni–Ni pairs at 4.22 Å. The real crystal's pattern can be another.", "The remaining notes are on the crystal's structure and ground state.", "In our tests on oxides, the gap in r²SCAN with a U missed measured ones by 0.5 eV on average, and was about as often too wide as too narrow.", "r²SCAN+U can choose the wrong magnetic order, or give one to a crystal that really has none."], "caution": "The crystal's structure or ground state is in some doubt; see the notes after the results.", "structure": {"cell": {"a": 4.22, "b": 8.442, "c": 8.441}, "sites": [["Mg", "1a", 0, 0, 0], ["Mg", "1e", 0, 0.5, 0], ["Mg", "2o", 0.5, 0.2495, 0], ["Mg", "2p", 0.5, 0.2467, 0.5], ["Mg", "2s", 0.5, 0, 0.2511], ["Mg", "2t", 0.5, 0.5, 0.2481], ["Mg", "4u", 0, 0.2483, 0.2497], ["Ni", "1c", 0, 0, 0.5], ["Mn", "1g", 0, 0.5, 0.5], ["O", "1b", 0.5, 0, 0], ["O", "1d", 0.5, 0, 0.5], ["O", "1f", 0.5, 0.5, 0], ["O", "1h", 0.5, 0.5, 0.5], ["O", "2m", 0, 0.2488, 0], ["O", "2n", 0, 0.2444, 0.5], ["O", "2q", 0, 0, 0.248], ["O", "2r", 0, 0.5, 0.2431], ["O", "4v", 0.5, 0.25, 0.2508]], "relaxed_in": "r²SCAN+U (U = 2.4 eV on Ni and 1.7 eV on Mn)", "starting_structure": "a calculated one from the Materials Project"}, "values": {"is_altermagnet": false, "largest_spin_moment_within_a_sphere_μB": 4.13}, "ground_state": {"method": "r²SCAN+U", "program": "dft", "energy_above_hull_meV_per_atom": 7, "magnetic_order": "antiferromagnetic"}, "notes_on_the_results": {"notes": ["It isn't an altermagnet, since a translation takes one spin's atoms to the other's, which makes the two spins' bands the same at every k-point. None of the orders that were searched is one.", "The remaining notes are on the crystal's structure and ground state.", "The lowest calculated mixture of competing phases rests on the fitted energy of Ni, with which that metal's compounds are usually off by 0.1 eV for each of its atoms, and seldom by over 0.3. Alloys and other metal-rich compounds of Ni are left out in r²SCAN+U, and one of them might lower the mixture."]}}